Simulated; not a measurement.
{"formula": "NiSn2F6", "space_group": "C2/c", "property": "effective masses", "method": {"name": "r²SCAN+U without spin–orbit coupling or phonons, as the bare bands' conductivity masses, averaged over each edge's carriers at 300 K", "program": "The DFT code and BoltzTraP2 26.3.1"}, "notes": ["A carrier's mass is the harmonic mean over directions.", "The distance to the next band is the least at one k-point, among the states within 0.1 eV of the edge.", "Spin–orbit coupling on its heavy atoms can change the masses markedly.", "The moments are held in their order, which a real crystal may have lost at 300 K. Another order, even of nearly the same energy, can halve or double a heavy mass.", "These masses can depend strongly on the U, and with the same U two codes differed by a quarter in one of our tests. Real carriers in such a crystal may hop as small polarons, which are left out.", "Coordinates of k are in the reciprocal axes of the conventional cell.", "The remaining notes are on the crystal's structure and ground state.", "In our tests on five chlorides and bromides, the gap in r²SCAN with a U was up to 1.5 eV too narrow. We have tested no fluoride, whose gap may be several eV too narrow.", "r²SCAN+U can choose the wrong magnetic order, or give one to a crystal that really has none."], "caution": "Some of these results are doubtful; see the notes after them.", "values": {"electron_mass_mₑ": 1.7, "electron_masses_by_direction_mₑ": {"at 20° from c": 1.3, "along b": 1.4, "at 3° from [101]": 2.9}, "electron_density_of_states_mass_mₑ": 1.7, "effective_density_of_conduction_states_at_300_K_per_cm3": 5.6e+19, "conduction_bottom_at": "zone-boundary point k = (0, 0, 0.5)", "distance_to_the_next_conduction_band_of_its_spin_eV": 0.21, "hole_mass_mₑ": 4.3, "hole_masses_by_direction_mₑ": {"at 13° from [10−1]": 2.2, "along b": 8.2, "at 19° from [101]": 9.6}, "hole_density_of_states_mass_mₑ": 8.2, "effective_density_of_valence_states_at_300_K_per_cm3": 5.9e+20, "valence_top_at": "near k = (0.63, 0, −0.34)", "distance_to_the_next_valence_band_of_its_spin_eV": 0.06}, "structure": {"cell": {"a": 9.562, "b": 11.498, "c": 5.409, "beta": 105.03}, "sites": [["Ni", "4e", 0, 0.0676, 0.25], ["Sn", "8f", 0.157, 0.3727, 0.1206], ["F", "8f", 0.0957, 0.389, 0.4669], ["F", "8f", 0.118, 0.0561, 0.6174], ["F", "8f", 0.1282, 0.1933, 0.175]], "relaxed_in": "r²SCAN+U (U = 2.4 eV on Ni)", "starting_structure": "a calculated one from the Alexandria database"}, "ground_state": {"method": "r²SCAN+U", "program": "dft", "energy_above_hull_meV_per_atom": 78, "magnetic_order": "antiferromagnetic"}, "notes_on_the_results": {"on_the_method": {"known_error": "We have no test on magnets or on bands as narrow as its holes', whose masses depend strongly on the functional and the U, and whose real carriers often hop as small polarons."}}, "run_times": {"this_property": ["r²SCAN+U single point with band energies, 6 runs (18 atoms, 144 k-points, spin-polarised): from 33 s (bands at 1 k-point) to 1.9 min (bands at 320 k-points) on 16 vCPUs (AMD EPYC), summing to 8.1 min.", "BoltzTraP2, band interpolation and Boltzmann transport (18 atoms, 10 bands, 576 irreducible k-points): 7 s on 4 vCPUs (Intel Xeon).", "Together these used 2.2 vCPU-hours."]}}